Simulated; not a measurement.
{"formula": "BaSrCa2Rh", "space_group": "P4/mmm", "property": "optical response and colour of a metal", "method": {"name": "r²SCAN", "program": "dft", "known_error": "In our tests on 21 metals, its reflectance near 633 nm missed the measured one by 4 percentage points in the median, but by 19 to 28 in copper, TiN and AuAl₂, and in an earlier test by 38 in VN."}, "notes": ["The spectrum is that of independent particles, without local fields or spin–orbit coupling. The free electrons' damping isn't calculated, but taken as 0.1 eV. The transitions between bands are smeared by 0.1 eV, and their lifetimes, which would smooth peaks and dips, are left out.", "A reflectance is a flat surface's at normal incidence, and the colour is that of its mirror reflection in daylight. They and ε are means over polarisations. The film is free-standing and has that mean ε, and the sunlight is AM1.5G. The sphere is far smaller than the wavelength, and a value for a range is a mean over photon energy. The dip is the lowest clear local minimum from 390 to 750 nm, and its place is only rough.", "These are the figures of the magnetic order that is given, and can change much with that order. The plasma energy and colour can be far off if the moments are false.", "The lowest plasmon is taken as the first energy at which ε₁ rises through zero with an ε₂ under 2, or under 5 if that zero is sharp. The strongest peak of energy loss can lie far higher.", "The remaining notes are on the crystal's structure and ground state.", "r²SCAN can give a metal moments that are too large, or that the real one lacks, and can choose the wrong order."], "caution": "The crystal's structure or ground state is in some doubt; see the notes after the results.", "structure": {"cell": {"a": 5.737, "c": 5.958}, "sites": [["Ba", "1a", 0, 0, 0], ["Sr", "1c", 0.5, 0.5, 0], ["Ca", "2e", 0, 0.5, 0.5], ["Rh", "1d", 0.5, 0.5, 0.5]], "relaxed_in": "r²SCAN", "starting_structure": "a calculated one from the Alexandria database"}, "values": {"unscreened_plasma_energy_of_free_electrons_eV": 2.59, "least_unscreened_plasma_energy_over_polarisations_eV": 2.48, "polarisation_of_plasmon_and_onset": "none, as they are those of the mean ε", "lowest_plasmon_eV": 5.37, "interband_onset_eV": null, "reflectance_percent": {"450 nm": 52, "550 nm": 47, "633 nm": 46, "650 nm": 47}, "permittivity_at_633_nm": {"ε1": -1.4, "ε2": 11}, "dip_in_reflectance": {"wavelength_nm": 610, "reflectance_percent": 46}, "interband_ε2": {"0.5 eV": 36, "0.75 eV": 25, "1 eV": 19, "1.25 eV": 18, "1.5 eV": 13, "2 eV": 11, "3 eV": 5.9, "5 eV": 2.0}, "plasmonic_quality_−ε1/ε2_at_633_nm": 0.13, "colour_CIELAB": {"L*": 74, "a*": 1, "b*": -5, "C*": 5}, "sunlight_absorbed_by_an_opaque_piece_percent": 48, "daylight_through_a_10_nm_film_percent": 39, "width_of_hyperbolic_range_eV": 0.0, "absorption_of_a_small_sphere_in_water_um2_per_um3": {"400 to 700 nm": 31, "700 to 1350 nm": 9.5}, "mean_interband_ε2_from_800_to_2500_nm": 21}, "ground_state": {"method": "r²SCAN", "program": "dft", "energy_above_hull_meV_per_atom": 51, "magnetic_order": "ferromagnetic", "kind_of_order_is_decided_in_this_method": false}, "notes_on_the_results": {"notes": ["The free electrons' plasma energy is 2.59 eV (2.6 across c and 2.5 along c). With the transitions between bands, the lowest plasmon lies at 5.37 eV, where the mean ε₁ rises through zero and ε₂, with the free electrons' part, is 1.9. By axis, the lowest plasmons are: 5.53 eV across c and 5.10 eV (a zero at 1.11 eV is too damped) along c.", "Up to 8 eV, the mean ε₂ of the transitions between bands has a local peak of 2.5 at 6.3 eV. It is already over 1 at 0.3 eV, the lowest energy that is looked at, so no onset is given. A clear window, in which it stays under 1 just above the plasmon, is looked for only where the plasmon lies under 5 eV.", "At 633 nm, depending on the polarisation, it reflects 44% across c and 50% along c, a contrast of 6 points.", "Between 0.5 and 5 eV, a small sphere of it in water absorbs with its most prominent peak at 4.00 eV, where its cross-section for each volume is 138 μm² per μm³ and ε is −2.4 + 2.5i for the polarisation that absorbs most. The sphere's plasmon needs ε₁ near −3.5 and a small ε₂.", "From 5.11 eV to 5.52 eV, ε₁ is negative for one polarisation and positive for another, and that is the widest of several such stretches. But to count as hyperbolic it has to be larger in size than ε₂ in both, and no such range is 0.05 eV wide. Within that stretch it comes nearest at 5.31 eV, where ε is −0.17 + 1.9i across c and 0.17 + 1.9i along c.", "The remaining notes are on the crystal's structure and ground state.", "The magnetic order is undecided, since the lowest states are too close to rank with confidence."]}, "run_times": {"this_property": ["r²SCAN single point with independent-particle optics (5 atoms, 640 k-points, 320-point k-mesh for the optics, 107 bands, k·p interpolation between the k-points, spin-polarised): 92 s on 4 vCPUs (AMD EPYC)."]}}